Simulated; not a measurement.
{"formula": "PtSnTe4", "space_group": "P2/m", "property": "Bader charges", "method": {"name": "r²SCAN+rVV10, with Bader's analysis of the density", "program": "our DFT code", "known_error": "In our tests on over 100 crystals, our DFT code's and VASP's mean charges of an element differed by 0.01 e in the median, and by about 0.3 e at most, in perchlorates, where our DFT code's match a calculation with all the electrons."}, "notes": ["Sites are numbered by element in the order of the structure's list, and are given only where an element's atoms differ by 0.05 e or more.", "A Bader charge is not an oxidation state: in a salt it's usually smaller, and in an alloy it also counts how the atoms share the space.", "Our own script averages the atoms' charges, and gives any maximum of the density on a bond between two like atoms of a non-metal or metalloid to those atoms.", "Electrons between the atoms, as in an electride, count as an atom's unless the density has a maximum there.", "The values leave out spin–orbit coupling."], "values": {"mean_charges_e": {"Pt": -0.39, "Sn": 0.81, "Te": -0.1}, "charges_of_unlike_sites_e": {"Te1": -0.26, "Te2": 0.05}, "mean_basin_volumes_Å3": {"Pt": 21.1, "Sn": 21.1, "Te": 31.9}}, "structure": {"cell": {"a": 5.828, "b": 4.107, "c": 7.093, "beta": 91.1}, "sites": [["Pt", "1a", 0, 0, 0], ["Sn", "1f", 0, 0.5, 0.5], ["Te", "2m", 0.2809, 0, 0.3141], ["Te", "2n", 0.2493, 0.5, 0.8601]], "relaxed_in": "r²SCAN+rVV10", "starting_structure": "a calculated one from the Alexandria database"}, "ground_state": {"method": "r²SCAN+rVV10", "program": "our DFT code", "energy_above_hull_meV_per_atom": 21, "magnetic_order": "none"}, "run_times": {"this_property": ["Our DFT code, r²SCAN+rVV10 single point with Bader charges (6 atoms, 504 k-points): 13 s on 16 vCPUs (AMD EPYC)."]}}